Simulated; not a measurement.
{"formula": "KSc2F7", "space_group": "Cmmm", "property": "point defect", "of": {"defect": "Sc vacancy"}, "method": {"name": "r²SCAN supercell at one k-point, searched from several starting structures in PBEsol, corrected for its size, and set against HSE06's band edges", "program": "VASP 6.6.1, with our DFT code for the band edges and the permittivity, and pydefect 0.10.1 for the correction"}, "notes": ["Charges from +3 to −3 were calculated, in a supercell of 60 atoms whose images lie 10.2 Å apart. There, at one mean-value k-point, away from Γ, VASP relaxed 55 defect structures with PBEsol, and then, with r²SCAN, the best at each charge that the defect held. A relaxation stops, often at its first step in the second functional, once it is predicted to gain under 4 meV more in the first or 8 meV in the second, and that gain is counted. One that runs out of steps may have up to 50 meV left. The size correction (after Kumagai and Oba) uses a static permittivity of 7.5 to 11.6 by axis.", "Each charge's spin was chosen at a k-point that splits degenerate levels, and in PBEsol unless another came close there, so a higher one may be the true one. Only the nearest neighbours are listed, so longer bonds may be left out.", "The remaining notes are on the crystal's structure and ground state.", "The gap of a halide in r²SCAN is typically 25 to 35% too narrow, by our tests."], "caution": "Some of these results are doubtful; see the notes after them.", "values": {"stable_charges": null, "transition_levels": null, "formation_energy_with_fermi_level_at_valence_band_top_eV": null, "formation_energy_with_fermi_level_in_mid_gap_eV": null}, "structure": {"cell": {"a": 6.525, "b": 10.59, "c": 4.043}, "sites": [["K", "2a", 0, 0, 0], ["Sc", "4j", 0, 0.3068, 0.5], ["F", "2c", 0.5, 0, 0.5], ["F", "4i", 0, 0.2968, 0], ["F", "8q", 0.1893, 0.1444, 0.5]], "relaxed_in": "r²SCAN", "starting_structure": "a calculated one from the Materials Project"}, "ground_state": {"method": "r²SCAN", "program": "our DFT code", "energy_above_hull_meV_per_atom": 0, "magnetic_order": "none"}, "notes_on_the_results": {"notes": ["The band edges are HSE06's, by our DFT code, 8.3 eV apart. Aligned by the mean electrostatic potential, HSE06's valence-band top lies 1.03 eV below r²SCAN's, and its conduction-band bottom 0.73 eV above r²SCAN's, whose gap is 6.58 eV with the supercell's settings. Unless it is said below, a deep level stays put while those edges move, so its depth changes by that edge's shift.", "The defect's levels aren't settled, since at a charge of +1 and −1 a run didn't finish or didn't settle, and at a charge of −3 the whole cell rearranged. Started from the same rearrangement, the perfect supercell gains nothing that matters in PBEsol, so the rearrangement is the defect's own, and reaches too far for this cell.", "The study goes on without counting those runs of the defect, so none of the numbers below is settled. That leaves no calculated state at a charge of −3, though one there may be stable. It may lie far lower, so any formation energy below may be far too high, and any charge beyond those that were calculated is a guess. As the Fermi level rises through the gap, the defect's charge goes from +2 to 0, then −1, then −2. (+2/0) lies 0.90 eV above the valence-band top and 7.44 eV below the conduction-band bottom. It takes more than one electron at once (negative U), and there the charge +1 lies 0.53 eV higher. (0/−1) lies 1.73 eV above the valence-band top and 6.61 eV below the conduction-band bottom. (−1/−2) lies 2.76 eV above the valence-band top and 5.58 eV below the conduction-band bottom.", "At a charge of −2, with one unpaired electron and 82% of the atoms' spin on four F, one K atom nearby moves 1.0 Å towards the site, and then has 9 F at 2.64 to 3.10 Å. At a charge of −1, with two unpaired electrons and 95% of the atoms' spin on four F, one K atom nearby moves 1.1 Å towards the site, and then has 9 F at 2.64 to 3.16 Å. At a charge of 0, with three unpaired electrons and 95% of the atoms' spin on five F, one F atom nearby moves 1.5 Å, and then has 2 F at 1.93 Å. At a charge of +2, with one unpaired electron and 90% of the atoms' spin on two F, one F atom nearby moves 1.3 Å towards the site, and then has 2 F at 1.58 to 1.86 Å, while 3 other F atoms move 0.8 to 0.9 Å, and 4 atoms have between them formed 2 F–F bonds of 1.41 to 1.58 Å.", "Formation energy, not settled: 1.73 eV with the Fermi level in mid-gap (3.78 eV at the valence-band top and −6.61 eV at the conduction-band bottom), under the conditions of growth that favour the defect most, with a chemical potential, counted from the element at 0 K, of −13.95 eV for Sc, in equilibrium with F₂ gas at 1000 K and 1 bar and solid K₂ScF₅ (structure by analogy). Under the conditions that favour it least, it costs 13.95 eV more. Where the energy is below zero, the defect would form until it had moved the Fermi level.", "At a charge of −1 the defect can capture an electron from the conduction-band bottom, which frees 5.58 eV. Its luminescence isn't settled, since its levels aren't, so these numbers are only for information. The atoms then move, by 3.2 amu^½ Å in mass-weighted distance, and give 1.77 eV to phonons, so the emission peaks at 3.81 eV. Of that relaxation, 0.61 eV is the correction for the cell's size, mostly for the ions' polarisation beyond it. The motion and its forces are only those within the cell. By the forces that set off that motion, the phonons' mean energy is 50 meV, and so the Huang–Rhys factor is 35. That makes the band 0.70 eV wide at half its height in the cold, and 0.81 eV at 300 K. The two states' parabolas cross 2.1 eV up, which is the classical barrier to capture without light. Any error in HSE06's gap passes into these energies.", "At a charge of +1, −1 and −3 at least one starting structure didn't settle, or rearranged the whole cell, and is left out. At a charge of −1 or above, the vacancy's holes can bond the anions around it in many ways. So further starting structures brought those anions together, or moved one towards the empty site. The most promising new structures, if any, were also relaxed in r²SCAN, and count where it finds them clearly lower. A still lower one isn't ruled out. The spin isn't settled, since with one unpaired electron the charge of 0 lies only about 0.03 eV higher than with three.", "These further numbers aren't settled. A state at a charge of −3 isn't counted, since the whole cell rearranged. If it is counted, then by r²SCAN's own states, at +3, +2, +1, 0, −1, −2 and −3, (−2/−3) lies 2.85 eV above the valence-band top. The formation energy in mid-gap is then 0.41 eV, under the conditions of growth that favour the defect most."], "on_the_method": {"known_error": "This sort of defect wasn't checked systematically, but donors' levels deeper than 0.1 eV were 0.4 eV from measured ones on average, and anion vacancies' 0.6 eV; formation energies were 0.5 eV off for Schottky and Frenkel pairs, nearly all in halides, and a like calculation of neutral oxygen vacancies was 0.8 eV off."}}, "run_times": {"this_property": ["Our DFT code, r²SCAN single point (10 atoms, 72 k-points): 8 s on 4 vCPUs (Intel Xeon).", "Our DFT code, HSE06 single point with band energies (10 atoms, 45 k-points, bands at 3 k-points): 15 s on 16 vCPUs (Intel Xeon).", "Our DFT code, r²SCAN single point with band energies (10 atoms, 175 k-points, bands at 4 k-points): 14 s on 4 vCPUs (Intel Xeon).", "Our DFT code, r²SCAN DFPT Γ-point phonons, permittivity and Born charges with their ground state (10 atoms, 72 k-points, further k-points of its own for the field's response): 17 s on 16 vCPUs (AMD EPYC).", "pydefect, finite-size charge corrections, 54 runs: 1 to 3 s each on 4 vCPUs, summing to 2.0 min.", "Its runs, timed or not, include those on the perfect crystal, and any on an element, but not those behind its hull of competing phases."]}}